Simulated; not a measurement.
{"formula": "Y2PdAu3", "space_group": "Pmm2", "property": "relaxed structure and formation energy", "method": {"name": "r²SCAN", "program": "our DFT code", "known_error": "On alloys and other crystals with few anions or none in our tests, it missed measured formation enthalpies by 0.05 eV per atom and volumes by 1.5% on average. Its competing phases and elements may have used any of our builds. Put on one zero, their energies agreed within 0.13 meV per atom in nine of ten, but about one magnetic run in fifty ended in another state."}, "notes": ["DFT took every step of the relaxation. No distortion of lower symmetry was looked for, except any that an order of spins or orbitals brings, so the crystal may be unstable against one.", "The values with spin–orbit coupling rest on a further run, with no atom moved. All the others leave it out. In our tests on six compounds, our DFT code and VASP differed by 0.01 eV per atom on average in the coupling's effect on the formation energy.", "The hull is built from a list of measured and predicted phases of these elements, in the same method. Most of those were relaxed by a learned potential and then loosely by DFT, which in a few left the potential's cell as it was.", "In our tests the cohesive energies of 22 transition metals missed by 0.4 eV per atom on average, and a compound carries its elements' errors in proportion.", "The states at the Fermi level are averaged over about 0.1 eV.", "A label such as Y1 counts that element's sites, in the structure's order.", "The formation energy is relative to hcp Y (ferromagnetic in r²SCAN, unlike the real metal; the moments lower that metal by about 40 meV per Y atom), fcc Pd (ferromagnetic in r²SCAN, unlike the real metal; the moments lower that metal by about 10 meV per Pd atom) and fcc Au.", "Our list of phases has no other structure of this formula, so none was compared."], "caution": "Some of these results are doubtful; see the notes after them.", "structure": {"cell": {"a": 3.534, "b": 4.145, "c": 8.867}, "sites": [["Y", "1a", 0, 0, 0], ["Y", "1b", 0, 0.5, 0.4768], ["Pd", "1c", 0.5, 0, 0.3435], ["Au", "1c", 0.5, 0, 0.6443], ["Au", "1d", 0.5, 0.5, 0.1525], ["Au", "1d", 0.5, 0.5, 0.8421]], "relaxed_in": "r²SCAN", "before_relaxation": {"source": "a guess, made by putting other elements into a known structure and scaling its cell", "space_group": "Pmm2", "cell": {"a": 3.974, "b": 4.395, "c": 7.507}, "sites": [["Y", "1a", 0, 0, 0], ["Y", "1b", 0, 0.5, 0.4812], ["Pd", "1c", 0.5, 0, 0.3192], ["Au", "1c", 0.5, 0, 0.6528], ["Au", "1d", 0.5, 0.5, 0.1587], ["Au", "1d", 0.5, 0.5, 0.8224]]}}, "values": {"formation_energy_eV_per_atom": -0.819, "energy_above_hull_meV_per_atom": 102, "cohesive_energy_eV_per_atom": 4.59, "band_gap_eV": 0.0, "states_at_fermi_level_per_eV_per_atom": 0.52, "unenhanced_sommerfeld_coefficient_mJ_per_K2_per_mol_of_atoms": 1.22, "density_g_per_cm3": 11.19, "volume_Å3_per_atom": 21.65, "magnetic_order": "none", "formation_energy_with_spin_orbit_eV_per_atom": -0.834, "band_gap_with_spin_orbit_eV": 0.0, "states_at_fermi_level_with_spin_orbit_per_eV_per_atom": 0.51, "dimensions_of_bonding": 3, "is_polar": true, "nearest_neighbours_Å": {"Pd–Au": 2.67, "Au–Au": 2.72, "Y–Pd": 2.97, "Y–Au": 3.04}, "neighbours": {"Y1": "10 Au (4 at 3.04, 4 at 3.06 and 2 at 3.62 Å), 2 Pd at 3.52 Å and 2 Y at 3.53 Å", "Y2": "4 Pd at 2.97 Å, 8 Au (4 at 3.10, 2 at 3.38 and 2 at 3.69 Å) and 2 Y at 3.53 Å", "Pd": "3 Au (1 at 2.67 and 2 at 2.68 Å), 6 Y (4 at 2.97 and 2 at 3.52 Å) and 2 Pd at 3.53 Å", "Au1": "1 Pd at 2.67 Å, 2 Au at 2.72 Å and 6 Y (4 at 3.10 and 2 at 3.62 Å) [2 more Au at 3.53 Å]", "Au2": "2 Pd at 2.68 Å, 1 Au at 2.75 Å and 6 Y (4 at 3.04 and 2 at 3.38 Å)", "Au3": "3 Au (2 at 2.72 and 1 at 2.75 Å) and 6 Y (4 at 3.06 and 2 at 3.69 Å) [2 more Au at 3.53 Å]"}, "lowest_mixture_of_other_formulas": [{"formula": "YAu2", "space_group": "I4/mmm", "share_of_atoms": 0.45, "formation_energy_eV_per_atom": -0.919, "structure_is_from": "the Materials Project"}, {"formula": "Y7Au10", "space_group": "Cmce", "share_of_atoms": 0.283, "formation_energy_eV_per_atom": -0.939, "structure_is_by_analogy": true}, {"formula": "Y2Pd5Au", "space_group": "Pbam", "share_of_atoms": 0.267, "formation_energy_eV_per_atom": -0.907, "structure_is_from": "Alexandria"}], "energy_above_that_mixture_meV_per_atom": 102}, "notes_on_the_results": {"notes": ["The crystal's relaxation moved far from the starting structure.", "Started from a learned potential's guess instead, DFT relaxes the crystal into another form, which isn't clearly lower.", "No lower state came from starting with parallel or opposed spins."]}, "run_times": {"relaxation_and_ground_state": ["The learned potential PET-MAD, first guess at the structure, which DFT may not use (6 atoms): 11 s on 4 vCPUs (AMD EPYC).", "Our DFT code, r²SCAN single point, 22 runs: from 9 s (6 atoms, 72 k-points, spin-polarised) to 45 s (12 atoms, 140 k-points, spin-polarised, light settings) on 4 vCPUs (AMD EPYC), summing to 8.1 min.", "Our DFT code, r²SCAN single point, 3 runs (12 atoms, spin-polarised, light settings): from 16 s (144 k-points) to 20 s (120 k-points) on 16 vCPUs (AMD EPYC), summing to 54 s.", "Our DFT code, r²SCAN relaxation, 5 runs (6 atoms): from 19 s (108 k-points, 7 steps) to 35 s (288 k-points, 6 steps) on 4 vCPUs (AMD EPYC), summing to 2.2 min.", "Our DFT code, r²SCAN relaxation, 2 runs (6 atoms, 5 steps): 16 s (640 k-points) and 17 s (700 k-points) on 16 vCPUs (AMD EPYC).", "Our DFT code, r²SCAN single point with band energies (6 atoms, 336 k-points, bands at 310 k-points): 10 s on 16 vCPUs (AMD EPYC).", "Our DFT code, r²SCAN single point with density of states (6 atoms, 128 k-points, 1,024-point k-mesh for the density of states): 19 s on 4 vCPUs (AMD EPYC).", "Our DFT code, r²SCAN+SOC single point with density of states (6 atoms, 128 k-points, 1,024-point k-mesh for the density of states): 31 s on 16 vCPUs (AMD EPYC).", "Together these used 77 vCPU-minutes."]}}